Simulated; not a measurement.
{"formula": "LaNi8P2", "space_group": "C2/m", "property": "optical response and colour of a metal", "method": {"name": "r²SCAN", "program": "dft", "known_error": "In our tests on 21 metals, its reflectance near 633 nm missed the measured one by 4 percentage points in the median, but by 19 to 28 in copper, TiN and AuAl₂, and in an earlier test by 38 in VN."}, "notes": ["The spectrum is that of independent particles, without local fields or spin–orbit coupling. The free electrons' damping isn't calculated, but taken as 0.1 eV. The transitions between bands are smeared by 0.1 eV, and their lifetimes, which would smooth peaks and dips, are left out.", "A reflectance is a flat surface's at normal incidence, and the colour is that of its mirror reflection in daylight. They and ε are means over polarisations. The film is free-standing and has that mean ε, and the sunlight is AM1.5G. The sphere is far smaller than the wavelength, and a value for a range is a mean over photon energy.", "r²SCAN misplaces the f levels of La, so the transitions from or to them are unreliable.", "The lowest plasmon is taken as the first energy at which ε₁ rises through zero with an ε₂ under 2, or under 5 if that zero is sharp. The strongest peak of energy loss can lie far higher. Over 8 eV ε₁ often grazes zero, so the plasmon can be many eV wide, and another zero could have counted. Its energy hasn't been tested against measurement."], "values": {"unscreened_plasma_energy_of_free_electrons_eV": 3.11, "least_unscreened_plasma_energy_over_polarisations_eV": 2.5, "polarisation_of_plasmon_and_onset": "in the direction in which the crystal conducts best", "lowest_plasmon_eV": 15.89, "interband_onset_eV": null, "reflectance_percent": {"450 nm": 52, "550 nm": 56, "633 nm": 59, "650 nm": 60}, "permittivity_at_633_nm": {"ε1": -5.4, "ε2": 20}, "interband_ε2": {"0.5 eV": 82, "0.75 eV": 56, "1 eV": 44, "1.25 eV": 35, "1.5 eV": 28, "2 eV": 19, "3 eV": 11, "5 eV": 6.3}, "plasmonic_quality_−ε1/ε2_at_633_nm": 0.27, "colour_CIELAB": {"L*": 80, "a*": 0, "b*": 5, "C*": 5}, "sunlight_absorbed_by_an_opaque_piece_percent": 39, "daylight_through_a_10_nm_film_percent": 25, "width_of_hyperbolic_range_eV": 0.0, "absorption_of_a_small_sphere_in_water_um2_per_um3": {"400 to 700 nm": 19, "700 to 1350 nm": 4.6}, "mean_interband_ε2_from_800_to_2500_nm": 47}, "structure": {"cell": {"a": 10.921, "b": 3.692, "c": 8.709, "beta": 128.47}, "sites": [["La", "2a", 0, 0, 0], ["Ni", "4i", 0.0394, 0, 0.392], ["Ni", "4i", 0.2366, 0, 0.8851], ["Ni", "4i", 0.3178, 0, 0.6384], ["Ni", "4i", 0.3386, 0, 0.3703], ["P", "4i", 0.4256, 0, 0.2082]], "relaxed_in": "r²SCAN", "starting_structure": "a calculated one, made by putting other elements into a structure from the Materials Project or the Crystallography Open Database and relaxing it with the learned potential PET-OMat"}, "ground_state": {"method": "r²SCAN", "program": "dft", "energy_above_hull_meV_per_atom": 30, "magnetic_order": "none"}, "notes_on_the_results": {"notes": ["The free electrons' plasma energy is 3.11 eV (3.6 nearly perpendicular to the bc plane, 3.1 along b and 2.5 at 9° from c). The plasmon is given for light polarised in the direction in which the crystal conducts best. That polarisation's ε₁ first rises through zero at 4.24 eV, but with an ε₂ of 7.0 that is too damped to count as a plasmon. The lowest zero that is sharp, or has little loss, is the plasmon at 15.89 eV.", "For light polarised in the direction in which the crystal conducts best, the ε₂ of the transitions between bands is already over 1 at 0.3 eV, the lowest energy that is looked at, so no onset is given. A clear window, in which it stays under 1 just above the plasmon, is looked for only where the plasmon lies under 5 eV.", "At 633 nm, depending on the polarisation, the reflectance runs from 57 to 61%, a contrast of 4 points.", "The absorption of a small sphere of it in water has no strong, clear peak between 0.5 and 5 eV, but rises to 59 μm² per μm³ by 5 eV. The sphere's plasmon needs ε₁ near −3.5 and a small ε₂.", "From 6.31 eV to 8 eV, the highest that is looked at, ε₁ is negative for one polarisation and positive for another, and that is the widest of several such stretches. But to count as hyperbolic it has to be larger in size than ε₂ in both, and no such range is 0.05 eV wide. Within that stretch it comes nearest at 6.60 eV, where ε is −1.2 + 6.6i at 63° from a and 1.2 + 6.8i at 24° from c."]}, "run_times": {"this_property": ["r²SCAN single point with independent-particle optics (11 atoms, 450 k-points, 181 bands, k·p interpolation between the k-points): 73 s on 16 vCPUs (AMD EPYC)."]}}